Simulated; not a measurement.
{"formula": "Al2SiO5", "space_group": "Pnnm", "property": "point defect", "of": {"defect": "Si vacancy"}, "method": {"name": "r²SCAN supercell at one k-point, searched from several starting structures in PBEsol, corrected for its size, and set against HSE06's band edges", "program": "VASP 6.6.1, with our DFT code for the band edges and the permittivity, and pydefect 0.10.1 for the correction", "known_error": "This sort of defect wasn't checked systematically, but donors' levels deeper than 0.1 eV were 0.4 eV from measured ones on average, and anion vacancies' 0.6 eV; formation energies were 0.5 eV off for Schottky and Frenkel pairs, nearly all in halides, and a like calculation of neutral oxygen vacancies was 0.8 eV off."}, "notes": ["Charges from +2 to −4 were calculated, in a supercell of 64 atoms whose images lie 9.6 Å apart. There, at one mean-value k-point, away from Γ, VASP relaxed 58 defect structures with PBEsol, and then, with r²SCAN, the best at each charge that the defect held. A relaxation stops, often at its first step in the second functional, once it is predicted to gain under 4 meV more in the first or 8 meV in the second, and that gain is counted. One that runs out of steps may have up to 50 meV left. The size correction (after Kumagai and Oba) uses a static permittivity of 5.4 to 8.6 by axis.", "The remaining notes are on the crystal's structure and ground state.", "The gap in r²SCAN is typically 20 to 30% too narrow, by our tests."], "caution": "Some of these results are doubtful; see the notes after them.", "structure": {"cell": {"a": 7.791, "b": 7.897, "c": 5.558}, "sites": [["Al", "4e", 0, 0, 0.2418], ["Al", "4g", 0.1297, 0.3612, 0], ["Si", "4g", 0.2462, 0.7484, 0], ["O", "4g", 0.0773, 0.1371, 0], ["O", "4g", 0.1029, 0.5999, 0], ["O", "4g", 0.4247, 0.6376, 0], ["O", "8h", 0.2298, 0.8666, 0.2396]], "relaxed_in": "r²SCAN", "starting_structure": "a measured one from the Crystallography Open Database"}, "values": {"host_band_gap_eV": 6.83, "stable_charges": [2, 1, 0, -1, -2, -3, -4], "further_charges_may_be_stable": true, "transition_levels": [{"charges": "+2/+1", "above_valence_band_eV": 1.11, "below_conduction_band_eV": 5.71}, {"charges": "+1/0", "above_valence_band_eV": 2.1, "below_conduction_band_eV": 4.73}, {"charges": "0/-1", "above_valence_band_eV": 2.99, "below_conduction_band_eV": 3.84}, {"charges": "-1/-2", "above_valence_band_eV": 3.5, "below_conduction_band_eV": 3.33}, {"charges": "-2/-3", "above_valence_band_eV": 4.02, "below_conduction_band_eV": 2.81}, {"charges": "-3/-4", "above_valence_band_eV": 4.97, "below_conduction_band_eV": 1.85}], "formation_energy_with_fermi_level_at_valence_band_top_eV": {"+2": 3.79, "+1": 4.91, "0": 7.01, "-1": 10.0, "-2": 13.5, "-3": 17.52, "-4": 22.49}, "formation_energy_with_fermi_level_in_mid_gap_eV": 6.58, "growth_for_these_energies": {"favours_the_defect": "most", "chemical_potentials_from_elements_at_0_K_eV": {"Si": -6.9}, "in_equilibrium_with": ["O₂ gas at 1000 K and 1 bar", "solid Al₂O₃ from the Materials Project"]}, "opposite_growth": {"chemical_potentials_from_elements_at_0_K_eV": {"Si": 0.0}, "in_equilibrium_with": ["elemental Si"], "adds_to_formation_energy_eV": 6.9}, "unpaired_electrons": {"+2": 0, "+1": 1, "0": null, "-1": 1, "-2": 0, "-3": 1, "-4": 0}, "capture_of_a_carrier": {"charge_before": -2, "captures": "hole", "zero_phonon_line_eV": 3.5, "relaxation_energy_eV": 0.95, "mean_phonon_energy_meV": 80, "huang_rhys_factor": 11.8, "classical_barrier_to_nonradiative_capture_eV": 1.73, "emission_peak_if_radiative_eV": 2.56, "emission_width_at_300_K_eV": 0.68}}, "ground_state": {"method": "r²SCAN", "program": "our DFT code", "energy_above_hull_meV_per_atom": 0, "magnetic_order": "none"}, "notes_on_the_results": {"notes": ["Aligned by the mean electrostatic potential, HSE06's valence-band top lies 0.91 eV below r²SCAN's, and its conduction-band bottom 0.24 eV above r²SCAN's, whose gap is 5.68 eV with the supercell's settings. Unless it is said below, a deep level stays put while those edges move, so its depth changes by that edge's shift.", "At a charge of −4, its 4 nearest O (at first 1.63 Å away) move by 0.1 to 0.3 Å outwards. At a charge of −3, with one unpaired electron and 55% of the atoms' spin on one O, its 4 nearest O (at first 1.63 Å away) move about 0.15 Å outwards. At a charge of −2, its 4 nearest O (at first 1.63 Å away) move by up to 0.2 Å outwards and 0.2 Å inwards, and two O have formed a bond of 1.50 Å. At a charge of −1, with one unpaired electron and 87% of the atoms' spin on three O, its 4 nearest O (at first 1.63 Å away) move by up to 0.2 Å outwards and 0.4 Å inwards, and two O have formed a bond of 1.46 Å. At a charge of 0, with two unpaired electrons and 89% of the atoms' spin on three O, one O atom nearby moves 1.3 Å, into the empty site, and then has 1 O at 1.40 Å.", "At a charge of −2 the defect can capture a hole from the valence-band top, which frees 3.50 eV. The atoms then move, by 1.8 amu^½ Å in mass-weighted distance, and give 0.95 eV to phonons, so the emission peaks at 2.56 eV. Of that relaxation, 0.48 eV is the correction for the cell's size, mostly for the ions' polarisation beyond it. The motion and its forces are only those within the cell. By the forces that set off that motion, the phonons' mean energy is 80 meV, and so the Huang–Rhys factor is 12. That makes the band 0.65 eV wide at half its height in the cold, and 0.68 eV at 300 K. The two states' parabolas cross 1.7 eV up, which is the classical barrier to capture without light. Any error in HSE06's gap passes into these energies. Stiff modes rule the phonons' mean energy, so the Huang–Rhys factor is a lower bound. The hole is taken from its band's edge, though by this method it first traps itself in this crystal, by 1.17 eV, which would lower the zero-phonon line by as much. In our tests in GaN, this method's emission peaks were 0.15 to 0.9 eV too low.", "At a charge of −2 or above, the vacancy's holes can bond the anions around it in many ways. So further starting structures brought those anions together, or moved one towards the empty site. The most promising new structures, if any, were also relaxed in r²SCAN, and count where it finds them clearly lower. A still lower one isn't ruled out. The spin isn't settled, since with no unpaired electrons the charge of 0 lies only about 0.11 eV higher than with two.", "With the Fermi level at the conduction-band bottom, Al on Si's site and a distant vacancy of Al together cost 4.9 eV less, so there this vacancy may turn into such a pair.", "O₂ is taken as no richer than at 1000 K and 1 bar, and all else is at 0 K. With the Fermi level less than 1.20 eV below the conduction-band bottom its energy is below zero, so it would form until it had pushed the Fermi level back.", "The size correction reaches 6.3 eV, so the energy at a charge of −2, −3 and −4 is less sure. By this method, the last hole at a charge of +2 is bound hardly more deeply, if at all, than one that traps itself in the perfect crystal, which gains 1.17 eV with its self-interaction avoided. So it may belong or pass to the host, and that charge may not be stable. Its structure at a charge of +2 and +1 isn't described here, and may differ by bonds that are broken or made. Each charge's spin was chosen at a k-point that splits degenerate levels, and in PBEsol unless another came close there, so a higher one may be the true one. Only the nearest neighbours are listed, so longer bonds may be left out. HSE06 often makes so wide a gap too narrow, by a few tenths of an eV or, in the widest, by over 2 eV, so levels may lie further from one edge or both than is given, and one just inside the true gap may be missed. The edges' error also passes into the formation energies of charged states, and of those with a shallow or localised carrier.", "Another form of this crystal is 2 meV per atom lower, so this one may be unstable to a distortion that this supercell can't hold."]}, "run_times": {"this_property": ["Our DFT code, r²SCAN single point (32 atoms, 24 k-points): 11 s on 4 vCPUs (AMD EPYC).", "Our DFT code, HSE06 single point (32 atoms, 16 k-points): 43 s on 16 vCPUs (AMD EPYC).", "Our DFT code, r²SCAN single point with band energies (32 atoms, 54 k-points, bands at 4 k-points): 16 s on 4 vCPUs (AMD EPYC).", "Our DFT code, r²SCAN DFPT Γ-point phonons, permittivity and Born charges with their ground state (32 atoms, 24 k-points, further k-points of its own for the field's response): 50 s on 16 vCPUs (AMD EPYC).", "pydefect, finite-size charge corrections, 52 runs: 2 to 4 s each on 4 vCPUs, summing to 2.3 min.", "Its runs, timed or not, include those on the perfect crystal, and any on an element, but not those behind its hull of competing phases."]}}